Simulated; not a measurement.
{"formula": "Cr2TaS6", "space_group": "C2/m", "property": "electric field gradients and quadrupole couplings", "method": {"name": "r²SCAN+rVV10", "program": "dft", "known_error": "In our tests on 74 crystals, none a known magnet or with a U, 83 quadrupole couplings lay typically 10% from the measured ones, but small ones can be far off, and in four salts with nearly degenerate d orbitals Fe's Mössbauer splittings were mostly 1.6 to 3 times too large."}, "notes": ["The gradients are for atoms at rest. Vzz is the tensor's principal value of largest size. A coupling is the size of eQVzz/h, for the isotope's tabulated quadrupole moment Q (Stone, IAEA, INDC(NDS)-0833, 2021). A site's number counts its element's sites in the structure's order.", "Spin–orbit coupling is left out, which can move the gradients at and beside Ta. In our tests it moved some heavy elements' by next to nothing, and Bi's in Bi₂Se₃ by over half.", "The gradients are those of the magnetic state, whose order, uneven filling of the orbitals or slight distortion can give a site a gradient or an asymmetry that the structure's symmetry forbids. Where it makes a site's atoms differ, the largest is given. An NQR line leaves out the hyperfine field of that order, which would split it.", "The remaining notes are on the crystal's structure and ground state.", "Without a U, r²SCAN+rVV10 can turn an insulating sulfide or selenide with moments into a metal, as r²SCAN did GaV₄S₈ in our tests, though most such metals had no gap in HSE06 either.", "r²SCAN+rVV10 can give a metal moments that are too large, or that the real one lacks, and can choose the wrong order."], "caution": "Some of these results are doubtful; see the notes after them.", "structure": {"cell": {"a": 15.194, "b": 3.398, "c": 7.056, "beta": 109.12}, "sites": [["Cr", "4i", 0.3298, 0, 0.6565], ["Ta", "2a", 0, 0, 0], ["S", "4i", 0.1682, 0, 0.1008], ["S", "4i", 0.1689, 0, 0.5736], ["S", "4i", 0.4982, 0, 0.7496]], "relaxed_in": "r²SCAN+rVV10", "starting_structure": "a calculated one from the Alexandria database"}, "values": {"sites": {"Cr": {"Vzz_1e21_V_per_m2": 3.62, "asymmetry": 0.64, "isotope": "53Cr", "quadrupole_coupling_size_MHz": 13.1, "highest_NQR_line_MHz": 7.0}, "Ta": {"Vzz_1e21_V_per_m2": -14.1, "asymmetry": 0.59, "isotope": "181Ta", "quadrupole_coupling_size_MHz": 1081, "highest_NQR_line_MHz": 223}, "S1": {"Vzz_1e21_V_per_m2": -5.01, "asymmetry": 0.01, "Vzz_axis": "at 67° to its shortest bond (to Cr)", "isotope": "33S", "quadrupole_coupling_size_MHz": 8.41, "highest_NQR_line_MHz": 4.2}, "S2": {"Vzz_1e21_V_per_m2": -5.17, "asymmetry": 0.55, "Vzz_axis": "at 49° to its shortest bond (to Cr)", "isotope": "33S", "quadrupole_coupling_size_MHz": 8.68, "highest_NQR_line_MHz": 4.56}, "S3": {"Vzz_1e21_V_per_m2": 3.22, "asymmetry": 0.7, "Vzz_axis": "at 28° to its shortest bond (to Cr)", "isotope": "33S", "quadrupole_coupling_size_MHz": 5.41, "highest_NQR_line_MHz": 2.92}}}, "ground_state": {"method": "r²SCAN+rVV10", "program": "dft", "energy_above_hull_meV_per_atom": 64, "magnetic_order": "antiferromagnetic"}, "notes_on_the_results": {"notes": ["By Löwdin's projections, S1's p orbital along the axis of Vzz holds 1.58 electrons, and the two across it 1.46 each on average; S2's p orbital along the axis of Vzz holds 1.61 electrons, and the two across it 1.45 each on average; S3's p orbital along the axis of Vzz holds 1.44 electrons, and the two across it 1.51 each on average. These counts move charge from anions to cations, so they compare only between sites with like neighbours, and to about 0.03 electron. In our tests an imbalance of under 0.2 electron followed the gradient poorly.", "At Cr and Ta, a coarser mesh of k-points may change the gradient by up to a quarter, or by 0.04 × 10²¹ V/m² where it is small.", "The remaining notes are on the crystal's structure and ground state.", "Against the structure on which the magnetic orders were first compared, the lowest one's relaxation strains the crystal by up to 2.6% and shifts atoms by up to 0.10 Å."]}, "run_times": {"this_property": ["r²SCAN+rVV10 single point with electric field gradients, 2 runs (18 atoms, spin-polarised): 35 s (300 k-points) and 65 s (640 k-points) on 16 vCPUs (AMD EPYC).", "r²SCAN+rVV10 single point (18 atoms, 320 k-points, spin-polarised): 56 s on 16 vCPUs (AMD EPYC).", "Together these used 42 vCPU-minutes."]}}